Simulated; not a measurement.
{"formula": "Sb2O3", "space_group": "Pccn", "property": "point defect", "of": {"defect": "interstitial O"}, "method": {"name": "r²SCAN supercell at one k-point, searched from several starting structures in PBEsol, corrected for its size, and set against HSE06's band edges", "program": "VASP 6.6.1, with our DFT code for the band edges and the permittivity, and pydefect 0.10.1 for the correction"}, "notes": ["Only its likeliest places were calculated, so a lower one may have been missed. Only the nearest neighbours are listed, so longer bonds may be left out. HSE06 often makes so wide a gap too narrow, by a few tenths of an eV or, in the widest, by over 2 eV, so levels may lie further from one edge or both than is given, and one just inside the true gap may be missed. The edges' error also passes into the formation energies of charged states, and of those with a shallow or localised carrier.", "The remaining notes are on the crystal's structure and ground state.", "The gap in r²SCAN is typically 20 to 30% too narrow, by our tests."], "caution": "Some of these results are doubtful; see the notes after them.", "values": {"host_band_gap_eV": 3.19, "stable_charges": [0, -2], "further_charges_may_be_stable": true, "transition_levels": [{"charges": "0/-2", "above_valence_band_eV": 1.51, "below_conduction_band_eV": 1.68}], "formation_energy_with_fermi_level_at_valence_band_top_eV": {"0": 1.34, "-2": 4.37}, "formation_energy_with_fermi_level_in_mid_gap_eV": 1.17, "growth_for_these_energies": {"favours_the_defect": "most", "chemical_potentials_from_elements_at_0_K_eV": {"O": -1.98}, "in_equilibrium_with": ["solid SbO₂ from the Materials Project"]}, "opposite_growth": {"chemical_potentials_from_elements_at_0_K_eV": {"O": -2.34}, "in_equilibrium_with": ["elemental Sb"], "adds_to_formation_energy_eV": 0.36}}, "structure": {"cell": {"a": 5.029, "b": 12.519, "c": 5.438}, "sites": [["Sb", "8e", 0.0465, 0.1274, 0.1786], ["O", "4c", 0.25, 0.25, 0.0247], ["O", "8e", 0.152, 0.0592, 0.8567]], "relaxed_in": "r²SCAN", "starting_structure": "a measured one from the Crystallography Open Database"}, "ground_state": {"method": "r²SCAN", "program": "our DFT code", "energy_above_hull_meV_per_atom": 0, "magnetic_order": "none"}, "notes_on_the_results": {"notes": ["Charges from 0 to −2 were calculated, in a supercell of 80 atoms whose images lie 10.9 Å apart. There, at one mean-value k-point, away from Γ, VASP relaxed eleven defect structures with PBEsol, and then, with r²SCAN, the best at each charge that the defect held. A relaxation stops, often at its first step in the second functional, once it is predicted to gain under 4 meV more in the first or 8 meV in the second, and that gain is counted. One that runs out of steps may have up to 50 meV left. The size correction (after Kumagai and Oba) uses a static permittivity taken as 13 to over 200 by axis. In our DFT code's perturbation theory with r²SCAN a polar vibration is too near zero in frequency to fix the permittivity, and that vibration is taken as real and very soft.", "Aligned by the mean electrostatic potential, HSE06's valence-band top lies 0.38 eV below r²SCAN's, and its conduction-band bottom 0.20 eV above r²SCAN's, whose gap is 2.61 eV with the supercell's settings. These values leave out spin–orbit coupling, which hardly changes the ground state's gap. Unless it is said below, a deep level stays put while those edges move, so its depth changes by that edge's shift.", "The level (0/−2) takes more than one electron at once, but there the charge −1 lies 0.07 eV higher with its hole self-trapped (and its self-interaction taken out), so near that a negative U isn't shown.", "At a charge of −2, it has 2 Sb at 2.01 to 2.10 Å. At a charge of 0, it has 1 Sb at 1.85 Å.", "From its element at 0 K, whatever else that would form, it costs 1.97 eV less.", "The following capture's numbers are only for information, and aren't settled, since one of its two states is never stable. At a charge of −1 the defect can capture an electron from the conduction-band bottom, which frees 1.75 eV. The atoms then move, by 4.6 amu^½ Å in mass-weighted distance, and give 0.97 eV to phonons, so the emission peaks at 0.78 eV. Of that relaxation, 0.35 eV is the correction for the cell's size, mostly for the ions' polarisation beyond it. The motion and its forces are only those within the cell. By the forces that set off that motion, the phonons' mean energy is 57 meV, and so the Huang–Rhys factor is 17. That makes the band 0.55 eV wide at half its height in the cold, and 0.62 eV at 300 K. The two states' parabolas cross 0.16 eV up, which is the classical barrier to capture without light. Any error in HSE06's gap passes into these energies. This capture is at the level (−1/−2), 1.44 eV above the valence-band top and 1.75 eV below the conduction-band bottom. That isn't among the levels above, since the state at a charge of −1 misses being stable by 0.07 eV where it comes nearest. In that state the hole traps itself. 30% of its orbital is on one Sb, with 44% in all on four O nearby. The Sb's 5 bonds to O, of 2.02 to 2.46 Å, shorten by between 0.03 and 0.17 Å. At one O, the angle between its two bonds opens from 122° to 135°. Another bond of 2.31 Å, between one O and one Sb, lengthens by 0.15 Å.", "No run was made at a positive charge, since the search stops where PBEsol shows no level of the defect's own for more holes, so such a state isn't ruled out.", "With the Fermi level at the valence-band top, the formation energy is 2.92 eV at a charge of −1. By these runs that charge is never stable.", "O₂ is taken as no richer than at 1000 K and 1 bar, and all else is at 0 K. With the Fermi level less than 1.01 eV below the conduction-band bottom its energy is below zero, so it would form until it had pushed the Fermi level back.", "Another form of this crystal is 2 meV per atom lower, so this one may be unstable to a distortion that this supercell can't hold."], "on_the_method": {"known_error": "This sort of defect wasn't checked systematically, but donors' levels deeper than 0.1 eV were 0.4 eV from measured ones on average, and anion vacancies' 0.6 eV; formation energies were 0.5 eV off for Schottky and Frenkel pairs, nearly all in halides, and a like calculation of neutral oxygen vacancies was 0.8 eV off."}}, "run_times": {"this_property": ["Our DFT code, r²SCAN single point, 2 runs (20 atoms): 15 s (36 k-points) and 28 s (120 k-points) on 4 vCPUs (AMD EPYC).", "Our DFT code, HSE06 single point (20 atoms, 36 k-points): 77 s on 16 vCPUs (AMD EPYC).", "Our DFT code, r²SCAN single point with band energies (20 atoms, 64 k-points, bands at 4 k-points): 23 s on 4 vCPUs (AMD EPYC).", "Our DFT code, r²SCAN DFPT Γ-point phonons, permittivity and Born charges with their ground state (20 atoms, 48 k-points, further k-points of its own for the field's response): 67 s on 16 vCPUs (AMD EPYC).", "Our DFT code, r²SCAN DFPT Γ-point phonons with their ground state (20 atoms, 160 k-points): 1.9 min on 16 vCPUs (AMD EPYC).", "pydefect, finite-size charge corrections, 13 runs: 3 to 12 s each on 4 vCPUs (Intel Xeon), summing to 58 s.", "Its runs, timed or not, include those on the perfect crystal, and any on an element, but not those behind its hull of competing phases."]}}